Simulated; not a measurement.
{"formula": "WN2", "space_group": "Fd-3m", "property": "band gap under pressure", "method": {"name": "r²SCAN, from cells of slightly less and more volume with the shape and atoms relaxed, at 0 K", "program": "dft", "known_error": "In our tests of r²SCAN on nine mostly stiff crystals without moments, the gap's dE/d ln V was on average 1.0 eV from the measured one and its dE/dP 7 meV per GPa, though a soft crystal's error per GPa can be many times that."}, "notes": ["The slopes leave out spin–orbit coupling, which can change them."], "caution": "Some of these results are doubtful; see the notes after them.", "structure": {"origin_choice": 2, "cell": {"a": 8.504}, "sites": [["W", "8a", 0.125, 0.125, 0.125], ["N", "16c", 0, 0, 0]], "relaxed_in": "r²SCAN", "starting_structure": "a calculated one from the Materials Project"}, "values": {"gap_slope_with_pressure_meV_per_GPa": null, "gap_slope_with_log_volume_eV": null, "least_direct_gap_slope_with_log_volume_eV": null, "hydrostatic_bulk_modulus_GPa": 131}, "ground_state": {"method": "r²SCAN", "program": "dft", "energy_above_hull_meV_per_atom": 166, "band_gap_eV": 0.96, "band_gap_with_spin_orbit_eV": 0.9, "magnetic_order": "none"}, "notes_on_the_results": {"notes": ["With 2% less and more volume (steps of 0.02 in ln V), and the shape and atoms relaxed, the pressure changes by +2.73 and −2.52 GPa, which is a bulk modulus of 131 GPa.", "The r²SCAN gap changes by +39 meV when squeezed and by −50 meV when stretched. Those make no single slope. The squeezed side alone gives a dE/d ln V of −1.94 eV and the stretched side −2.48, and neither counts as a result.", "The least direct gap changes by +39 meV when squeezed and by −50 meV when stretched. Those make no single slope. The squeezed side alone gives a dE/d ln V of −1.95 eV and the stretched side −2.49, and neither counts as a result.", "The remaining notes are on the crystal's structure and ground state.", "The crystal's relaxation began in space group Pna2_1 with 12 atoms in the primitive cell, and ended within 0.03 Å of the higher symmetry of space group Fd-3m.", "Another structure of this formula, one from the Materials Project in space group P6_3/mmc, lies 59 meV per atom below the crystal.", "At its size, the gap in r²SCAN is typically 20 to 40% too narrow, by our tests, and can be under half the real one."]}, "run_times": {"this_property": ["r²SCAN relaxation in a fixed cell, 3 runs (6 atoms, 6×6×6 k-mesh, 1 step): 8 s each on 4 vCPUs (AMD EPYC), summing to 24 s.", "r²SCAN single point with band energies, 3 runs (6 atoms, bands at 22 k-points): from 6 s to 7 s (both of those: 5×5×5 k-mesh) on 4 vCPUs (AMD EPYC), summing to 20 s.", "Together these used 2.9 vCPU-minutes."]}}